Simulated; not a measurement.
{"formula": "Zr5Ga3O", "space_group": "P6_3/mcm", "property": "electric field gradients and quadrupole couplings", "method": {"name": "r²SCAN", "program": "dft", "known_error": "In our tests on 74 crystals, 83 quadrupole couplings of various elements lay typically 10% from the measured ones, and within 25% four times in five, though small ones can be far off."}, "notes": ["The gradients are for atoms at rest. Vzz is the tensor's principal value of largest size. A coupling is the size of eQVzz/h, for the isotope's tabulated quadrupole moment Q (Stone, IAEA, INDC(NDS)-0833, 2021). A site's number counts its element's sites in the structure's order."], "caution": "Some of these results are doubtful; see the notes after them.", "values": {"sites": {"Zr1": {"Vzz_1e21_V_per_m2": -1.86, "asymmetry": 0.0, "isotope": "91Zr", "quadrupole_coupling_size_MHz": 7.92, "highest_NQR_line_MHz": 2.38}, "Zr2": {"Vzz_1e21_V_per_m2": -6.7, "asymmetry": 0.11, "isotope": "91Zr", "quadrupole_coupling_size_MHz": 28.5, "highest_NQR_line_MHz": 8.53}, "Ga": {"Vzz_1e21_V_per_m2": 5.32, "asymmetry": 0.0, "Vzz_axis": "along c", "isotope": "69Ga", "quadrupole_coupling_size_MHz": 22.0, "highest_NQR_line_MHz": 11.0}, "O": {"Vzz_1e21_V_per_m2": -0.38, "asymmetry": 0.0, "isotope": "17O", "quadrupole_coupling_size_MHz": 0.237, "highest_NQR_line_MHz": 0.071}}}, "structure": {"cell": {"a": 8.041, "c": 5.711}, "sites": [["Zr", "4d", "1/3", "2/3", 0], ["Zr", "6g", 0.2343, 0, 0.25], ["Ga", "6g", 0.6, 0, 0.25], ["O", "2b", 0, 0, 0]], "relaxed_in": "r²SCAN", "starting_structure": "a guess, made by putting other elements into another crystal's structure, and relaxing or resizing it with learned potentials"}, "ground_state": {"method": "r²SCAN", "program": "dft", "energy_above_hull_meV_per_atom": 0, "magnetic_order": "none"}, "notes_on_the_results": {"notes": ["By Löwdin's projections, Ga's p orbital along the axis of Vzz holds 0.82 electrons, and the two across it 0.91 each on average. These counts move charge from anions to cations, so they compare only between sites with like neighbours, and to about 0.03 electron. In our tests an imbalance of under 0.2 electron followed the gradient poorly.", "At Zr1, Zr2 and O, a coarser mesh of k-points may change the gradient by up to a quarter, or by 0.04 × 10²¹ V/m² where it is small."]}, "run_times": {"this_property": ["r²SCAN single point with electric field gradients (18 atoms, 704 k-points): 13 s on 16 vCPUs (AMD EPYC).", "r²SCAN single point with electric field gradients (18 atoms, 324 k-points): 28 s on 4 vCPUs (AMD EPYC).", "r²SCAN single point (18 atoms, 324 k-points): 48 s on 4 vCPUs (AMD EPYC).", "Together these used 8.5 vCPU-minutes."]}}